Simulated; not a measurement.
{"property": "migration barrier, by several methods", "host": "Al2O3", "host_structure": "corundum", "defect": "interstitial Ga", "charge": 1, "unpaired_electrons": 0, "definition": "The highest point of the lowest path that was found on which the guest can travel without end in at least one direction, counted from the defect's lowest form (a form is a relaxed local minimum), at a fixed charge and spin. As for diffusion in equilibrium, the path needn't pass through that form, though a guest that starts there has to get out of it first. The guest may take a host atom's site while that atom stays beside it (within 3.3 Å for the lowest form, unless the path has a lower one, and about 4.7 Å on the way, or 0.3 Å more in the larger cell). It leaves out the energy to form the defect, and any trapping at others. That path is r²SCAN's, for travel in all three dimensions. A rough first look in r²SCAN tried the charges +3 and +1. This one was taken as the lowest of those over part of the gap. It needn't be the stable one at a given Fermi level.", "in_every_method": "The structures are r²SCAN's, in fixed supercells on the host's r²SCAN lattice, and the other methods' values are at those. A method shares the doubts of those that it builds on. There is no zero-point, thermal or spin–orbit term, and the two functionals have no added dispersion term. The values are for supercells with no spin polarisation, and a state with opposite moments on two parts of the defect can be lower. A charged cell has a uniform background, and no correction, which would nearly cancel in a barrier.", "check_against_measurements": "The only measured barriers of interstitials in oxides were of H, Li and He in TiO₂, SnO₂ and In₂O₃. The methods agreed far better with each other than with those. The search can miss a lower form or path, which no later method would mend, and a measured barrier can include trapping or be along a harder direction.", "methods": [{"method": "r²SCAN", "program": "dft", "how": "Plane-wave PAW DFT, on the host's r²SCAN lattice, with the supercell fixed and all atoms free. Forms were relaxed from many starts and joined by climbing-image elastic bands, in r²SCAN at 420 eV, in 80 sites with one mean-value k-point. The search then went on from its low forms and hops in 270 sites with the Γ point. In all it took 113 relaxations and 99 bands in r²SCAN. r²SCAN's barrier is from single points on the deciding structures, at 520 eV with one mean-value k-point. Those runs were made earlier, and aren't among the times below.", "known_error": "It missed 5 measured barriers in oxides by 0.42 eV on average (at worst 1.16 too low).", "barrier_eV": 1.84}, {"method": "HSE06", "program": "dft", "how": "r²SCAN's value, plus the change from r²SCAN to HSE06 in self-consistent single points, in 80 sites at 520 eV with one mean-value k-point.", "known_error": "It missed 5 measured barriers in oxides by 0.44 eV on average (at worst 1.17 too low).", "barrier_eV": 1.83}, {"method": "RPA+ on r²SCAN's orbitals", "program": "dft", "how": "r²SCAN's value, plus the change from r²SCAN to exact exchange with random-phase correlation and a local short-range correction, evaluated once on r²SCAN's orbitals. That is for the whole cell of 80 sites at 500 eV, without the cores' correlation, at the one k-point (½, ½, 0).", "known_error": "It missed 5 measured barriers in oxides by 0.47 eV on average (at worst 1.16 too low). Another k-point moved its change by up to 0.24 eV in a test with a small gap, and by 0.03 or less in four others.", "barrier_eV": 1.86, "each_run_with_its_scf": ["6.1 minutes on 32 vCPUs, with 14 GiB", "5.8 minutes on 32 vCPUs, with 14 GiB"]}, {"method": "RPA+ on HSE06's orbitals", "program": "dft", "how": "HSE06's value, plus the change from HSE06 to exact exchange with random-phase correlation and a local short-range correction, evaluated once on HSE06's orbitals. That is for the whole cell of 80 sites at 500 eV, without the cores' correlation, at the one k-point (½, ½, 0).", "known_error": "It missed 5 measured barriers in oxides by 0.47 eV on average (at worst 1.16 too low). Other k-points moved its change by up to 0.05 eV in five hops in Si and Ge.", "barrier_eV": 1.86, "each_run_with_its_scf": ["6.7 minutes on 32 vCPUs, with 20 GiB", "7.2 minutes on 32 vCPUs, with 20 GiB"]}, {"method": "CCSD(T) embedded in RPA+", "program": "dft", "how": "The value in RPA+ on HSE06's orbitals, plus the change when coupled cluster with singles, doubles and perturbative triples replaces it for a region around the defect, in the same cell and at the same k-point. It keeps about 8 to 11 virtual natural orbitals for each occupied one, with an MP2 correction for more. The rest of the crystal stays in RPA+.", "known_error": "It missed 5 measured barriers in oxides by 0.46 eV on average (at worst 1.13 too low). A larger region or more virtual orbitals moved it by up to 0.03 eV in five simple closed-shell hops.", "why_null": "It wasn't run, since a region of whole shells, with all the nearest neighbours of the atoms that change, would have over about 48 occupied orbitals, the limit that was set for these machines' memory.", "barrier_eV": null}], "structures": {"about": "r²SCAN's places in the smaller cell, in Å, of the atoms near the change, at the minimum and then at the saddle, where like atoms are paired by nearness. The saddle needn't lie beside the minimum, so the arrows needn't show a single hop, and an atom's periodic image may be nearer to the guest than the place that is shown.", "unit_cell_ang": [[4.759, 0.0, 0.0], [-2.379, 4.121, 0.0], [0.0, 0.0, 12.995]], "supercell_ang": [[4.759, 8.242, 0.0], [-4.759, 8.242, 0.0], [0.0, -5.495, 8.663]], "atoms": ["Ga 0.00 0.00 0.00 → 1.50 -0.91 -0.22", "Al 0.00 0.01 -2.14 → -0.49 -0.05 -0.63", "O -1.05 1.60 -1.47 → -1.00 1.44 -1.35", "O -0.85 -1.71 -1.47 → -0.93 -1.59 -1.38", "O -1.57 0.10 1.08 → -1.53 0.01 0.85", "O 1.91 0.12 -1.46 → 2.02 0.21 -1.60", "O 0.70 -1.40 1.08 → 0.72 -1.69 1.37", "O 0.86 1.31 1.08 → 0.80 1.30 0.91", "O 0.69 1.35 -3.40 → 0.72 1.48 -3.48", "O 0.82 -1.27 -3.40 → 0.93 -1.37 -3.50", "O -1.52 -0.07 -3.40 → -1.65 -0.11 -3.49", "O 1.45 -2.72 -1.31 → 1.51 -2.66 -1.28", "O 3.29 -0.01 0.84 → 3.13 -0.10 0.77", "Al 0.00 0.00 2.40 → 0.04 -0.03 2.16", "Al 0.00 0.00 -4.58 → 0.00 0.00 -4.32", "Al 2.40 -1.39 1.72 → 2.45 -1.51 1.98", "Al 2.47 -1.42 -2.15 → 2.51 -1.33 -2.44", "Al -0.02 -2.75 -0.01 → -0.08 -2.86 0.12", "Al 2.39 1.37 -0.01 → 2.37 1.50 -0.06", "Al -2.38 1.39 -0.01 → -2.49 1.44 0.02", "O -3.08 0.11 -1.31 → -3.11 0.12 -1.33", "O 3.10 -2.86 0.86 → 3.11 -2.86 0.88", "O 4.09 -1.48 -1.32 → 4.03 -1.48 -1.37", "Al -0.01 2.85 -2.15 → 0.00 2.75 -2.17", "Al -2.47 -1.43 -2.15 → -2.49 -1.39 -2.23", "Al -2.42 1.48 -2.66 → -2.39 1.39 -2.67", "Al 2.48 1.36 -2.66 → 2.45 1.42 -2.78", "Al -0.07 -2.83 -2.66 → -0.02 -2.71 -2.63", "O 1.63 2.62 -1.31 → 1.66 2.67 -1.34", "Al -2.41 -1.38 1.72 → -2.42 -1.37 1.72", "Al 0.00 2.78 1.72 → 0.02 2.74 1.66"]}, "run_times": ["r²SCAN single point, in the DFT code, 2 runs (81 atoms): 4 to 5 s each on 16 vCPUs (AMD EPYC).", "HSE06 single point, in the DFT code, 2 runs (81 atoms): 15 to 28 s each on 16 vCPUs (AMD EPYC).", "RPA+ single point on r²SCAN's orbitals, in the DFT code, 2 runs (81 atoms): 353 to 368 s each on 32 vCPUs (AMD EPYC).", "RPA+ single point on HSE06's orbitals, in the DFT code, 2 runs (81 atoms): 404 to 435 s each on 32 vCPUs (AMD EPYC)."]}